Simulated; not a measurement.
{"material": "P4/mmm TiAlN₂(001) [rock salt (100)] on P-6m2 WC(10-10)", "family": "joints between two conductors", "design": {"substrate": "WC", "film": "TiAlN2", "fit": 1}, "method": "One abrupt interface between two stoichiometric slabs in vacuum, at 0 K, with the film strained to the substrate. Indices are on the axes of each space group's standard setting. Each crystal was relaxed beforehand in r²SCAN+rVV10 in VASP. The learned potential PET-MAD ranked its faces and endings, and with D3 chose the arrangement, and but for magnetic metals and some other magnets set the film's thinning and inner displacements and each slab's far face, which DFT holds as they are. r²SCAN+rVV10 in our DFT code (PAW, 480 eV, dipole correction) relaxed up to 6 Å on each side of the interface, and the same atoms of each slab alone, for up to three pairs of endings. The values are those of the pair with the highest work of separation less the cost of its two cuts, which is the potential's less what the bare slabs gain in DFT.", "check_against_measurements": {"summary": "The works were compared with published values for 30 pairs. The 6 pairs of solid elements, whose values rest on estimated surface energies, were 0.27 J/m² off (root mean square), but the 24 of a metal on a carbide, nitride or boride, mostly measured as liquid drops and then raised by 28% (the median by which the solid metals' calculated surface energies exceed their liquids' measured surface tensions), were 1.3 J/m² too high on average, and their differences hardly beat predicting none (1.15 against 1.26 J/m²). The work functions of 41 faces, nearly all of elements, were 0.31 eV off, and 0.11 eV too low on average. Works between other compounds, and the distance, are unchecked. About a fifth of the library was added after this comparison: most of its magnets, ordered alloys and semimetals, every crystal of over 24 atoms, and those with Pr, Nd or a noble gas.", "properties": {"work of separation": {"bar": "missed, with an error in a change of 1.18 J/m², against a bar of 0.45 and 1.44 for predicting no change", "least_change_taken_as_resolved": "1.45 J/m²"}, "contact potential": {"bar": "missed, with an error in a change of 0.41 eV, against a bar of 0.30 and 0.82 for predicting no change", "least_change_taken_as_resolved": "0.45 eV"}}}, "warnings": ["TiAlN₂ is a small ordered cell, which stands for a crystal whose mixed atoms are usually disordered.", "Nothing tests whether the two crystals would react, or whether this interface could be grown. Other faces, endings or oxygen contents can give very different values."], "caution": "Some of these results are doubtful; see the notes after them.", "substrate": {"formula": "WC", "space_group": "P-6m2", "lattice_lengths_A": [2.905, 2.905, 2.833], "face": "(10-10)", "cells_in_the_ending": 1, "outer_planes_before_relaxing": "C, W at 0.8 Å, C at 2.5 Å", "bare_work_function_eV": 5.49}, "film": {"formula": "TiAlN2", "space_group": "P4/mmm", "lattice_lengths_A": [2.923, 2.923, 4.207], "face": "(001)", "cells_in_the_ending": 1, "outer_planes_before_relaxing": "TiN, AlN at 2.1 Å", "note": "The lattice lengths are the unstrained crystal's, and the bare levels the strained film's.", "bare_work_function_eV": 1.73}, "fit": "1 cell of TiAlN₂(001) on 1 of WC(10-10), with [010] along [0001], in 8.2 Å² and 22 atoms; the film is strained by −0.6% and −3.1% in the plane and +1.8% along its normal", "values": {"work_of_separation_J_per_m2": 4.64, "shortest_distance_across_A": 2.26, "contact_potential_eV": -3.77}, "standard_errors": {}, "definitions": {"work_of_separation_J_per_m2": "The energy to part the interface into two relaxed slabs, with the film still strained.", "shortest_distance_across_A": "The shortest distance between an atom of the substrate and one of the film.", "contact_potential_eV": "The film's work function less the substrate's, on the bare faces that join."}, "search": ["the learned potential PET-MAD, with D3's dispersion, relaxed 32 placings of 2 pairs of endings, and has a work of separation of 4.51 J/m² for this one", "WC ends, before relaxing and in one cell of its face, in C, W at 0.8 Å, C at 2.5 Å", "TiAlN₂ ends, before relaxing and in one cell of its face, in TiN, AlN at 2.1 Å", "TiAlN₂'s indices are on its ordered cell's axes, and its (001) is the (100) face of its parent rock salt"], "other_endings": [], "bonding": "shortest distance across 2.26 Å (Ti–C, the film's atom first); contacts within 1.17 times their covalent radii and 0.7 Å of both atoms' shortest: Ti–C 24.3 per nm² at 2.26 Å", "structure": {"cell_A": [[2.833, 0.0, 0.0], [0.0, 2.905, 0.0], [0.0, 0.0, 38.4]], "symbols": "W C W C W C W C W C Al N Ti N Al N Ti N Al N Ti N", "substrate_atoms": 10, "positions_from_the_learned_potential_A": [[2.83, 2.9, 7.29], [1.41, 1.45, 8.02], [2.83, 1.45, 9.72], [1.41, 2.9, 10.58], [0.0, 0.0, 12.25], [1.42, 1.45, 13.09], [0.0, 1.45, 14.78], [1.42, 0.0, 15.62], [0.0, 2.9, 17.3], [1.42, 1.45, 18.13], [1.42, 2.9, 31.02], [0.01, 1.45, 31.11], [0.01, 1.45, 28.92], [1.43, 2.9, 28.92], [1.43, 2.9, 26.8], [0.01, 1.45, 26.8], [0.01, 1.45, 24.62], [1.42, 2.9, 24.76], [1.42, 2.9, 22.37], [0.01, 1.45, 22.61], [0.01, 1.45, 19.92], [1.42, 2.9, 20.5]], "relaxed_positions_A": [[2.83, 2.9, 7.29], [1.41, 1.45, 8.02], [2.83, 1.45, 9.72], [1.41, 2.9, 10.58], [0.0, 0.0, 12.25], [1.42, 1.45, 13.09], [0.0, 1.45, 14.77], [1.42, -0.0, 15.61], [0.0, 2.9, 17.29], [1.42, 1.45, 18.13], [1.42, 2.91, 31.2], [0.0, 1.45, 31.28], [0.0, 1.45, 29.09], [1.42, 2.9, 29.09], [1.42, 2.9, 26.98], [0.0, 1.45, 26.98], [0.0, 1.45, 24.75], [1.42, 2.9, 24.93], [1.42, 2.9, 22.41], [0.0, 1.45, 22.76], [0.0, 1.45, 19.9], [1.42, 2.9, 20.55]], "largest_force_eV_per_A": 0.023}, "notes_on_the_results": {"known_limit": "Under TiAlN₂(001), the ordered cell's planes have unlike shares of its two mixed elements, where a random alloy's are alike. So the bare levels and the values there belong to that ordering and ending, and needn't be the alloy's."}, "run_times": ["structure search with the learned potential PET-MAD and D3 (22 atoms): 64 s on 16 vCPUs (AMD EPYC).", "r²SCAN+rVV10 relaxation of a slab in our DFT code, 2 runs (10 to 22 atoms): 26 to 44 s each on 16 vCPUs (AMD EPYC, Intel Xeon).", "r²SCAN+rVV10 single point of a slab in our DFT code, 2 runs (10 to 22 atoms): 7 to 25 s each on 16 vCPUs (AMD EPYC).", "r²SCAN+rVV10 relaxation of a slab in our DFT code (12 atoms): 45 s on 16 vCPUs (Intel Xeon).", "r²SCAN+rVV10 single point of a slab in our DFT code (12 atoms): 29 s on 16 vCPUs (Intel Xeon)."]}